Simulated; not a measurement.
{"formula": "CaLaCrTiO6", "space_group": "Pc", "property": "band gap", "method": {"name": "HSE06, without phonons or spin–orbit coupling", "program": "dft", "known_error": "In our tests on 44 magnetic insulators of 3d metals, HSE06 missed the measured gap, mostly an edge of absorption, by 0.7 eV on average, and was usually too wide."}, "notes": ["Excitations within a partly filled d shell can absorb light far below this gap.", "Coordinates of k are in the reciprocal axes of the conventional cell.", "The remaining notes are on the crystal's structure and ground state.", "r²SCAN+U can choose the wrong magnetic order, or give one to a crystal that really has none."], "values": {"band_gap_eV": 3.61, "gap_type": "indirect", "valence_top_at": "zone-boundary point k = (0.5, 0.5, 0)", "conduction_bottom_at": "Γ", "least_direct_gap_eV": 3.77, "least_direct_gap_at": "zone-boundary point k = (0.5, 0.5, −0.5)", "sizes_of_the_largest_moments_within_atomic_spheres_μB": {"Cr": 2.41}}, "structure": {"cell": {"a": 5.449, "b": 5.483, "c": 9.446, "beta": 125.23}, "sites": [["Ca", "2a", 0, 0.2113, 0], ["La", "2a", 0.4877, 0.2764, 0.5009], ["Cr", "2a", 0.7414, 0.2509, 0.2499], ["Ti", "2a", 0.2432, 0.25, 0.7515], ["O", "2a", 0.0602, 0.0304, 0.2857], ["O", "2a", 0.4128, 0.4658, 0.2102], ["O", "2a", 0.4869, 0.0322, 0.7157], ["O", "2a", 0.5663, 0.2625, 0.9985], ["O", "2a", 0.9279, 0.2328, 0.502], ["O", "2a", 0.9963, 0.4611, 0.7896]], "relaxed_in": "r²SCAN+U (U = 1 eV on Cr and 1.4 eV on Ti)", "starting_structure": "a calculated one from the Materials Project"}, "ground_state": {"method": "r²SCAN+U", "program": "dft", "energy_above_hull_meV_per_atom": 2, "band_gap_eV": 2.4, "magnetic_order": "antiferromagnetic"}, "run_times": {"this_property": ["HSE06 single point with band energies (20 atoms, 36 k-points, bands at 8 k-points, spin-polarised): 2.0 min on 16 vCPUs (AMD EPYC)."]}}